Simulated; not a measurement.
{"formula": "Sb2Te2Se", "space_group": "R-3m", "property": "sound speeds, the Debye temperature, and rough estimates of the thermal conductivity", "method": {"name": "Christoffel's equation for sound, starting from the crystal as relaxed in MS2", "program": "VASP 6.6.1", "run_in": "MS2", "by_quantity": ["Debye temperature, longitudinal speed of sound, transverse speed of sound: MS2, from the elastic constants"], "in_general": "The elastic constants, from strained cells in the ground state's own method, give the speeds and the Debye temperature. Cahill's model gives the conductivity of a glass, and Slack's formula a rough one for the crystal, with no scattering calculated and the anharmonicity guessed from Poisson's ratio. In our test on 51 measured crystals, with r²SCAN's elastic constants, Slack's was typically off by a factor of 2.6, either way. The ground state's own program gives the stresses. Our own scripts fit the elastic constants to them, and apply the published formulas.", "caveats": ["MS2 has no long-range dispersion forces, so any speed that rests on contacts between neutral layers, chains or molecules is unsure."]}, "notes": ["MS2 has no long-range dispersion forces, so any speed that rests on contacts between neutral layers, chains or molecules is unsure."], "caution": "Some of these results are doubtful; see the notes after them.", "structure": {"cell": {"a": 4.194, "c": 30.045}, "sites": [["Sb", "6c", 0, 0, 0.3925], ["Te", "6c", 0, 0, 0.2164], ["Se", "3a", 0, 0, 0]], "relaxed_in": "MS2", "starting_structure": "a measured one from the Crystallography Open Database"}, "values": {"longitudinal_sound_speed_of_a_polycrystal_in_km/s": 2.79, "shear_sound_speed_of_a_polycrystal_in_km/s": 1.71, "Debye_mean_of_the_sound_speeds_in_km/s": 1.8, "highest_sound_speed_in_any_direction_in_km/s": 3.55, "lowest_sound_speed_in_any_direction_in_km/s": 1.3, "acoustic_impedance_of_a_polycrystal_in_MRayl": 17.6, "Debye_temperature_from_the_elastic_constants_in_K": 172, "least_lattice_thermal_conductivity_at_300_K_by_Cahill's_model_in_W/(m_K)": 0.35, "lattice_thermal_conductivity_at_300_K_by_Slack's_formula_in_W/(m_K)": null}, "notes_on_the_results": {"notes": ["Sound, from the elastic constants by VASP's MS2: in a polycrystal 2.79 km/s lengthwise and 1.71 in shear, from a bulk modulus of 24.4 GPa, a shear modulus of 18.5 GPa and a density of 6.29 g/cm³. Its acoustic impedance is 17.6 MRayl.", "The three waves' speeds in km/s are 3.44, 2.31 and 1.45 along a; 1.85, 1.70 and 1.70 along c. Over all directions they range from 1.30 to 3.55.", "Debye temperature: 172 K, from a mean speed of 1.80 km/s, which is over the single crystal's directions and weights the slowest waves most.", "Cahill's model gives 0.35 W/(m K) at 300 K for the conductivity that its lattice would have as a glass, which is roughly the least that it could have.", "In MS2 it is a metal, whose electrons carry and scatter heat, so Slack's estimate is left out.", "A strain moves atoms by up to 0.11 Å, so a constant may depend on the strain's size."]}, "run_times": {"this_calculation": ["The learned potential PET-OMat, finite-difference Hessian to precondition DFT's relaxation, 5 runs (5 atoms): 11 s each on 4 vCPUs (AMD EPYC), summing to 55 s.", "VASP, MS2 relaxation in a fixed cell for the elastic constants, 5 runs (5 atoms, 16×16×16 k-mesh): from 7.4 min (2 steps) to 64 min (8 steps) on 32 vCPUs, summing to 4.1 h.", "VASP, MS2 single point for the elastic constants (5 atoms, 16×16×16 k-mesh): 6.3 min on 16 vCPUs (AMD EPYC).", "Together these used 134 vCPU-hours."]}}